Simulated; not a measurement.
{"formula": "NaEuAlH6", "space_group": "F-43m", "property": "relaxed structure and formation energy", "method": {"name": "r²SCAN", "program": "dft", "known_error": "On compounds other than oxides and halides in our tests, it missed measured formation enthalpies by 0.06 eV per atom and volumes by 1.6% on average. Its competing phases and elements may have used any of our builds. Put on one zero, their energies agreed within 0.13 meV per atom in nine of ten, but about one magnetic run in fifty ended in another state."}, "notes": ["A learned potential took the relaxation's first steps, and DFT finished it. No distortion of lower symmetry was looked for, except any that an order of spins or orbitals brings, so the crystal may be unstable against one.", "The hull is built from a list of measured and predicted phases of these elements, in the same method. Most of those were relaxed by a learned potential and then loosely by DFT, which in a few left the potential's cell as it was.", "The formation energy leaves out zero-point energy, which matters with so much hydrogen.", "The formation energy is relative to bcc Na, distorted bcc Eu (antiferromagnetic in r²SCAN), fcc Al and H₂ molecules.", "Our list of phases has no other structure of this formula, so none was compared.", "r²SCAN can make the volume of a compound of divalent Eu 5% too small.", "r²SCAN can choose the wrong magnetic order, or give one to a crystal that really has none."], "caution": "Some of these results are doubtful; see the notes after them.", "values": {"formation_energy_eV_per_atom": -0.38, "energy_above_hull_meV_per_atom": 10, "cohesive_energy_eV_per_atom": 2.7, "band_gap_eV": 0.46, "gap_is_direct": true, "least_direct_gap_eV": 0.46, "density_g_per_cm3": 3.57, "volume_Å3_per_atom": 10.76, "magnetic_order": "ferromagnetic", "kind_of_order_is_decided_in_this_method": true, "net_moment_μB_per_formula_unit": 7.0, "dimensions_of_bonding": 3, "is_polar": false, "nearest_neighbours_Å": {"Al–H": 1.73, "Eu–H": 2.58, "Na–H": 2.58}, "neighbours": {"Na": "12 H at 2.58 Å [NaH₁₂ cuboctahedron]", "Eu": "12 H at 2.58 Å and 4 Al at 3.16 Å [EuH₁₂ cuboctahedron]", "Al": "6 H at 1.73 Å, 4 Eu at 3.16 Å and 4 Na at 3.16 Å [AlH₆ octahedron]", "H": "1 Al at 1.73 Å, 2 Na at 2.58 Å and 2 Eu at 2.58 Å"}, "shortest_distances_of_other_pairs_Å": {"Na–Eu": 3.64}, "lowest_mixture_of_other_formulas": [{"formula": "Eu2AlH7", "space_group": "C2/c", "share_of_atoms": 0.556, "formation_energy_eV_per_atom": -0.505, "structure_is_by_analogy": true}, {"formula": "Na5Al3H14", "space_group": "P4/mnc", "share_of_atoms": 0.306, "formation_energy_eV_per_atom": -0.239, "structure_is_from": "the Materials Project"}, {"formula": "Na3AlH6", "space_group": "P2_1/c", "share_of_atoms": 0.139, "formation_energy_eV_per_atom": -0.265, "structure_is_from": "the Materials Project"}], "energy_above_that_mixture_meV_per_atom": 10}, "structure": {"cell": {"a": 7.289}, "sites": [["Na", "4a", 0, 0, 0], ["Eu", "4b", 0.5, 0.5, 0.5], ["Al", "4c", 0.25, 0.25, 0.25], ["H", "24g", 0.0125, 0.25, 0.25]], "relaxed_in": "r²SCAN", "before_relaxation": {"source": "a calculated one, made by putting other elements into a structure from the Materials Project or the Crystallography Open Database and relaxing it with the learned potential PET-OMat", "space_group": "F-43m", "cell": {"a": 7.297}, "sites": [["Na", "4a", 0, 0, 0], ["Eu", "4b", 0.5, 0.5, 0.5], ["Al", "4c", 0.25, 0.25, 0.25], ["H", "24g", 0.0112, 0.25, 0.25]]}}, "notes_on_the_results": {"notes": ["Through its 12 H, Na shares faces with 6 Eu and 4 Al, and corners with 12 Na. Through its 12 H, Eu shares faces with 6 Na and 4 Al, and corners with 12 Eu. Through its 6 H, Al shares faces with 4 Na and 4 Eu.", "The gap depends on the magnetic order: on the k-points of the final runs in r²SCAN, an order with opposed spins at +7.3 meV per Eu has a gap about 0.3 eV wider than the given order's.", "The band gap is direct, at X. Both edges of the gap belong to the majority spin. r²SCAN puts europium's filled 4f states too high, so the real gap may be much wider than r²SCAN's."]}, "run_times": {"relaxation_and_ground_state": ["r²SCAN single point, 9 runs (spin-polarised): from 7 s (9 atoms, 128 k-points, light settings) to 24 s (36 atoms, 32 k-points, light settings) on 4 vCPUs (Intel Xeon), summing to 1.9 min.", "r²SCAN single point, 3 runs (spin-polarised): from 7 s (36 atoms, 64 k-points, light settings) to 9 s (36 atoms, 128 k-points) on 16 vCPUs (AMD EPYC), summing to 23 s.", "r²SCAN relaxation (9 atoms, 6×6×6 k-mesh, spin-polarised, 6 steps): 25 s on 4 vCPUs (Intel Xeon).", "r²SCAN single point with band energies, 3 runs (9 atoms, 8×8×8 k-mesh, spin-polarised): from 15 s (bands at 11 k-points) to 33 s (bands at 68 k-points) on 4 vCPUs (Intel Xeon), summing to 69 s.", "Together these used 20 vCPU-minutes."]}}